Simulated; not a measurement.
{"material": "amorphous Si₇₁H₂₉ at 2.209 g/cm³", "family": "covalent amorphous films", "design": {"base": "Si", "second": "H", "second_percent": 29, "third": null, "third_percent": 0, "fourth": null, "fourth_percent": 0, "packing": 101}, "nominal_atomic_percent": {"H": 29.0, "Si": 71.0}, "method": "One cell of this glass, which learned potentials quenched from the melt and DFT then relaxed. One cell's values scatter about the glass's. Springs hindered gas molecules from forming while it was hot, and where there is Si they also hinder any O from bonding to C or H. The density is an input. So fast a quench leaves far more dangling bonds than a real film has, and the composition may really crystallise or unmix. VASP then calculated the cells in r²SCAN+rVV10 at one k-point, without spin. A cell counts as relaxed if no force is over 0.15 eV/Å. A learned potential proposes how the ions follow a strain or a field, and directions in which it slides are pinned. That can leave one cell's modulus a fifth too high. The moduli are Voigt's averages, an upper bound. Neighbours are counted within 0.4 Å of the sum of their covalent radii but not across four-membered rings, and their means are over the atoms other than hydrogen. The mean bond length averages each kind of bond's median, and leaves out bonds to hydrogen. The formation energy is from the elements' crystals and molecules, whose runs had their own cutoff and k-meshes, with no correction. The electrons' responses are plain r²SCAN's. The spectrum is of independent electrons on a finer mesh, with the empty bands raised by HSE06's shift. The index is at 633 nm, from ε∞ in a finite field, with that spectrum's dispersion. A defect's absorption can pull a cell's index below √ε∞.", "check_against_measurements": {"summary": "Against measurements on deposited films, at their measured densities, this method's mean error, and its root-mean-square error in a change, were: Young's modulus 15% high and 31% (9 cases, and 4 with no value); index 31% high and 76% (10 cases, and 7 with no value); dielectric constant κ 4% low and 23% (13 cases, and 1 with no value). Over amorphous materials of all sorts, they were 1% high and 2% for 50 bond lengths, and 1% high and 13% for 53 coordination numbers. The index did no better than predicting no change. No formation energy or thermal conductivity was compared.", "properties": {"Young's modulus": {"bar": "missed, with an error in a change of 31%, against a bar of 22% and 143% for predicting no change", "least_change_taken_as_resolved": "37%"}, "dielectric constant κ": {"bar": "missed, with an error in a change of 23%, against a bar of 15% and 40% for predicting no change", "least_change_taken_as_resolved": "27%"}, "mean bond length": {"bar": "missed, with an error in a change of 2.7% among films, against a bar of 2% and 22% for predicting no change", "least_change_taken_as_resolved": "4%"}, "mean coordination number": {"bar": "missed, with an error in a change of 13% (15% among films), against a bar of 10% and 69% for predicting no change", "least_change_taken_as_resolved": "17%"}}, "failed": {"refractive index": "an error in a change of 76%, against a bar of 3.5% and 18% for predicting no change"}}, "atoms_in_the_cell": {"H": 36, "Si": 88}, "density_g_per_cm3": 2.209, "youngs_modulus_gpa": 91.925, "mean_coordination": 4.023, "mean_bond_length_angstrom": 2.329, "formation_energy_ev_per_atom": 0.225, "pressure_gpa": 4.227, "bulk_modulus_gpa": 66.518, "shear_modulus_gpa": 36.2, "failures": [], "structure_from_the_learned_potential": {"cubic_cell_side_angstrom": 12.353, "positions_angstrom": {"H": [[2.481, 7.584, 8.956], [5.163, 9.303, 6.649], [9.225, 5.22, 7.811], [11.335, 6.012, 11.324], [8.648, 8.439, 9.391], [5.566, 10.836, 11.034], [9.468, 6.39, 9.812], [9.52, 10.676, 8.591], [10.592, 8.199, 10.783], [7.598, 10.816, 9.668], [4.536, 7.515, 10.408], [3.862, 10.595, 9.727], [8.88, 9.74, 11.375], [10.48, 8.551, 0.966], [9.415, 7.239, 6.711], [5.856, 6.664, 3.767], [4.835, 1.379, 8.987], [7.241, 8.084, 6.924], [3.934, 5.962, 11.765], [11.195, 5.613, 9.231], [10.662, 3.826, 7.368], [5.88, 9.048, 0.315], [5.524, 10.821, 8.534], [8.489, 0.512, 9.504], [6.435, 8.704, 9.744], [7.862, 9.824, 1.178], [0.858, 1.479, 0.937], [8.89, 4.028, 11.789], [9.716, 5.321, 5.32], [11.017, 7.876, 8.376], [1.996, 6.92, 11.205], [7.34, 5.911, 5.477], [9.539, 12.192, 11.106], [3.709, 8.576, 11.686], [3.43, 2.039, 11.488], [2.768, 0.433, 9.876]], "Si": [[8.579, 10.89, 1.932], [7.903, 4.623, 0.395], [6.224, 7.696, 0.834], [5.325, 4.014, 10.351], [2.517, 11.81, 2.381], [0.78, 3.602, 0.007], [6.985, 10.981, 8.334], [6.009, 3.338, 0.079], [0.635, 7.735, 0.978], [1.276, 3.329, 10.144], [0.99, 7.104, 6.452], [3.277, 8.447, 3.891], [1.691, 10.061, 3.716], [4.243, 8.507, 7.514], [9.092, 3.973, 2.264], [4.441, 6.252, 0.778], [10.074, 2.021, 1.51], [10.85, 10.811, 2.313], [3.214, 4.463, 9.58], [8.746, 8.147, 3.782], [5.08, 1.708, 4.156], [4.674, 4.167, 1.719], [12.13, 3.61, 5.227], [0.881, 4.825, 6.954], [0.83, 0.604, 4.082], [0.887, 9.46, 11.766], [2.004, 5.231, 3.135], [5.108, 11.9, 11.959], [7.534, 9.517, 6.618], [3.22, 7.235, 5.853], [8.788, 5.218, 9.223], [2.997, 1.62, 3.113], [5.169, 9.592, 3.386], [10.36, 1.976, 5.04], [8.473, 3.137, 4.315], [0.48, 1.767, 8.585], [3.31, 4.982, 5.088], [10.649, 2.579, 8.177], [12.17, 12.011, 9.258], [8.163, 0.731, 1.391], [3.12, 0.593, 11.307], [11.968, 11.141, 0.31], [8.087, 11.551, 4.097], [9.781, 6.807, 5.344], [3.041, 10.273, 8.538], [9.655, 3.228, 10.169], [7.021, 0.692, 7.263], [3.022, 11.992, 6.921], [6.186, 10.676, 5.076], [11.126, 2.405, 11.871], [3.282, 3.952, 7.285], [0.916, 9.918, 9.427], [9.662, 7.555, 1.721], [1.134, 11.234, 5.598], [9.363, 9.954, 5.222], [2.449, 3.436, 1.726], [12.176, 5.349, 3.704], [5.493, 7.654, 9.288], [6.943, 4.481, 5.414], [2.983, 9.269, 0.428], [0.247, 5.156, 9.138], [11.462, 10.194, 6.288], [10.441, 11.553, 7.815], [10.988, 0.171, 11.161], [7.302, 1.313, 3.484], [1.803, 2.521, 4.946], [2.733, 7.24, 1.975], [9.124, 8.394, 10.788], [5.113, 0.172, 5.914], [12.2, 8.591, 7.825], [7.882, 1.712, 10.121], [1.415, 0.165, 0.51], [12.175, 8.953, 2.928], [2.277, 1.833, 7.106], [2.042, 6.449, 9.802], [4.427, 10.784, 1.536], [10.711, 5.528, 1.996], [9.379, 1.067, 6.948], [6.034, 2.262, 8.758], [11.086, 0.69, 3.165], [11.91, 7.395, 4.688], [6.745, 1.192, 12.055], [12.098, 5.687, 0.205], [5.159, 4.06, 4.026], [5.748, 4.144, 7.378], [6.553, 7.813, 3.119], [8.182, 6.926, 0.016], [6.479, 5.56, 9.102]]}}, "structure_relaxed_by_dft": {"cubic_cell_side_angstrom": 12.353, "positions_angstrom": {"H": [[2.449, 7.593, 8.958], [5.157, 9.3, 6.666], [9.173, 5.11, 7.726], [11.201, 6.013, 11.337], [8.625, 8.434, 9.401], [5.623, 10.851, 11.101], [9.439, 6.39, 9.697], [9.508, 10.652, 8.64], [10.617, 8.214, 10.761], [7.589, 10.828, 9.685], [4.507, 7.489, 10.4], [3.89, 10.566, 9.767], [8.876, 9.737, 11.413], [10.447, 8.574, 0.975], [9.432, 7.228, 6.727], [5.838, 6.665, 3.808], [4.841, 1.294, 8.99], [7.223, 8.064, 6.906], [3.962, 5.974, 11.727], [11.182, 5.602, 9.323], [10.683, 3.788, 7.374], [5.923, 9.071, 0.311], [5.499, 10.837, 8.529], [8.512, 0.505, 9.482], [6.421, 8.698, 9.73], [7.858, 9.806, 1.163], [0.902, 1.509, 0.926], [8.97, 4.063, 11.831], [9.741, 5.291, 5.318], [11.039, 7.813, 8.428], [1.985, 6.944, 11.215], [7.383, 5.91, 5.503], [9.516, 12.21, 11.093], [3.797, 8.733, 11.688], [3.411, 2.061, 11.54], [2.789, 0.421, 9.912]], "Si": [[8.575, 10.88, 1.896], [7.93, 4.636, 0.388], [6.218, 7.711, 0.838], [5.315, 4.023, 10.329], [2.5, 11.841, 2.401], [0.763, 3.635, 12.326], [6.966, 10.986, 8.349], [6.026, 3.379, 0.058], [0.645, 7.719, 0.939], [1.272, 3.328, 10.122], [1.011, 7.117, 6.419], [3.28, 8.457, 3.87], [1.675, 10.058, 3.707], [4.22, 8.506, 7.512], [9.091, 3.977, 2.282], [4.415, 6.305, 0.753], [10.097, 2.022, 1.521], [10.848, 10.798, 2.294], [3.208, 4.458, 9.567], [8.735, 8.122, 3.804], [5.115, 1.689, 4.111], [4.68, 4.212, 1.687], [12.132, 3.603, 5.239], [0.839, 4.844, 6.958], [0.833, 0.568, 4.144], [0.946, 9.485, 11.775], [2.029, 5.263, 3.106], [5.146, 11.938, 12.001], [7.521, 9.509, 6.647], [3.247, 7.226, 5.822], [8.753, 5.197, 9.149], [3.008, 1.66, 3.122], [5.182, 9.62, 3.389], [10.376, 1.95, 5.031], [8.487, 3.132, 4.332], [0.467, 1.744, 8.591], [3.342, 4.969, 5.035], [10.625, 2.544, 8.182], [12.172, 11.99, 9.281], [8.178, 0.739, 1.383], [3.137, 0.599, 11.347], [11.964, 11.142, 0.292], [8.087, 11.493, 4.07], [9.797, 6.78, 5.358], [3.065, 10.281, 8.561], [9.616, 3.23, 10.158], [7.026, 0.717, 7.276], [3.038, 12.009, 6.946], [6.186, 10.68, 5.105], [11.105, 2.42, 11.868], [3.191, 3.995, 7.256], [0.931, 9.916, 9.433], [9.635, 7.562, 1.722], [1.131, 11.181, 5.638], [9.359, 9.935, 5.25], [2.443, 3.466, 1.706], [12.205, 5.317, 3.692], [5.469, 7.647, 9.28], [6.963, 4.482, 5.414], [3.034, 9.367, 0.456], [0.227, 5.167, 9.139], [11.458, 10.146, 6.333], [10.436, 11.518, 7.852], [10.968, 0.182, 11.169], [7.343, 1.287, 3.488], [1.797, 2.486, 4.959], [2.708, 7.271, 1.95], [9.141, 8.405, 10.79], [5.113, 0.207, 5.903], [12.204, 8.543, 7.857], [7.873, 1.696, 10.086], [1.419, 0.169, 0.515], [12.195, 8.935, 2.889], [2.268, 1.841, 7.138], [2.039, 6.447, 9.813], [4.437, 10.881, 1.586], [10.708, 5.545, 2.008], [9.386, 1.012, 6.925], [5.984, 2.256, 8.786], [11.118, 0.652, 3.148], [11.92, 7.382, 4.659], [6.775, 1.238, 12.047], [12.037, 5.703, 0.175], [5.187, 4.042, 3.993], [5.671, 4.1, 7.316], [6.532, 7.801, 3.131], [8.182, 6.939, 0.009], [6.444, 5.556, 9.031]]}}, "run_times": ["melt and quenches on learned NEPs in LAMMPS, and an anneal on PET-MAD-S 1.6, 6 runs (124 to 125 atoms): 6,693 to 6,992 s each on 4 vCPUs (AMD EPYC).", "r²SCAN+rVV10 relaxation in VASP, 6 runs (124 to 125 atoms): 278 to 870 s each on 16 vCPUs (AMD EPYC, Intel Xeon).", "r²SCAN response to a field in VASP, 3 runs (124 to 125 atoms): 930 to 1,624 s each on 16 vCPUs (AMD EPYC, Intel Xeon).", "r²SCAN+rVV10 force constants in VASP, 3 runs (124 to 125 atoms): 356 to 966 s each on 16 vCPUs (AMD EPYC, Intel Xeon).", "r²SCAN+rVV10 elastic constants in VASP, 6 runs (124 to 125 atoms): 681 to 1,319 s each on 16 vCPUs (AMD EPYC, Intel Xeon).", "HSE06 levels in VASP, 4 runs (124 to 125 atoms): 91 to 138 s each on 16 vCPUs (AMD EPYC).", "r²SCAN optical spectrum in VASP, 4 runs (124 to 125 atoms): 281 to 465 s each on 16 vCPUs (AMD EPYC, Intel Xeon).", "r²SCAN response to a field in VASP, with no result: 67 s on 16 vCPUs (AMD EPYC)."]}